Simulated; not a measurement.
{"formula": "BaBiF7", "space_group": "P2_1/c", "property": "orbital make-up of the electronic states", "method": {"name": "r²SCAN, with Löwdin's projections of the states", "program": "our DFT code", "known_error": "In our tests on 61 crystals, our DFT code and VASP agreed within 0.05 eV on a centre and 1 point on a share nine times in ten, but another choice of orbitals often changes a share by 10 to 60% of itself, and typically moves a centre by 0.1 eV, or by 0.3 for an early metal's d and 0.7 for a metal's p."}, "notes": ["Our DFT code projects the states on free atoms' orbitals, made orthogonal by Löwdin's method, and our own script averages over energy, so counts and shares are approximate.", "A shell's centre is the mean energy of the middle 80% of its filled states, over all its element's atoms, and its marks are the means around their 10% and 90% points. Its count includes its share of the bonds, so a formally empty shell has one too.", "What a shell has below the lowest energy that is counted, as in the 2s bands of N, O and F, is left out, so its count can be short.", "Energies are from the valence-band top, and states are counted down to −12 eV, or −17 for Ba 5p and Bi 6s. A shell may have gaps between its marks, so its centre is a mean and needn't be a level. Weight in a distant band can pull a mark far out, and the centre too.", "The shares of the highest filled and the lowest empty state are means over any states that are degenerate with them. Those within 0.3 eV can differ, since a flatter band nearby can outweigh that state.", "The rest of the states lies in shells that aren't named, such as most elements' outer s, or in no orbital, as between the atoms. Most metals' empty p shells aren't projected on, so their neighbours' counts and shares take in part of that weight.", "The empty d shell of Ba is projected on for the shares, and not for the counts.", "The d shell of Ba is wide enough to take in part of the neighbours' states, so its weight in the filled states can be too high.", "These states are calculated without spin–orbit coupling, which would split Ba 5p and Bi 6p.", "The remaining notes are on the crystal's structure and ground state.", "The gap of a halide in r²SCAN is typically 25 to 35% too narrow, by our tests."], "caution": "The crystal's structure or ground state is in some doubt; see the notes after the results.", "structure": {"cell": {"a": 5.552, "b": 9.706, "c": 10.275, "beta": 90.13}, "sites": [["Ba", "4e", 0.2456, 0.2019, 0.0021], ["Bi", "4e", 0.2668, 0.6086, 0.2218], ["F", "4e", -0.0473, 0.7221, 0.2414], ["F", "4e", -0.0569, 0.4795, 0.6296], ["F", "4e", 0.1292, 0.0466, 0.6168], ["F", "4e", 0.2369, 0.7321, 0.0556], ["F", "4e", 0.4232, 0.0744, 0.3786], ["F", "4e", 0.4913, 0.5101, 0.3578], ["F", "4e", 0.5659, 0.2276, 0.6966]], "relaxed_in": "r²SCAN", "starting_structure": "a calculated one from the Alexandria database"}, "values": {"filled_shells": {"Ba 5p": {"electrons_per_atom": 6.0, "centre_eV": -8.39, "lower_mark_eV": -8.6, "upper_mark_eV": -7.1}, "Bi 6s": {"electrons_per_atom": 1.0, "centre_eV": -7.97, "lower_mark_eV": -8.6, "upper_mark_eV": -7.7}, "Bi 6p": {"electrons_per_atom": 0.8, "centre_eV": -3.58, "lower_mark_eV": -3.8, "upper_mark_eV": -2.8}, "F 2p": {"electrons_per_atom": 5.6, "centre_eV": -1.49, "lower_mark_eV": -3.5, "upper_mark_eV": -0.4}}, "shares_within_0.3_eV_of_the_valence_band_top_percent": {"F 2p": 99, "the rest": 1}, "shares_within_0.3_eV_of_the_conduction_band_bottom_percent": {"F 2p": 52, "Bi 6s": 35, "Ba 5d": 1, "the rest": 12}, "shares_of_the_highest_filled_state_percent": {"F 2p": 99}, "shares_of_the_lowest_empty_state_percent": {"F 2p": 49, "Bi 6s": 33, "the rest": 18}}, "ground_state": {"method": "r²SCAN", "program": "our DFT code", "energy_above_hull_meV_per_atom": 19, "magnetic_order": "none"}, "notes_on_the_results": {"notes": ["The highest energy at which Ba 5p holds most of the states is −8.31 eV, and the next band begins 0.25 eV above that.", "The remaining notes are on the crystal's structure and ground state.", "The crystal's relaxation moved far from the starting structure.", "The crystal lies 19 meV per atom above another structure of this formula, one built by analogy with a form of BaTaF₇, in space group Pa-3."]}, "run_times": {"this_property": ["Our DFT code, r²SCAN single point with density of states, 2 runs (36 atoms, 45 k-points, 360-point k-mesh for the density of states): 3.8 min each on 16 vCPUs (Intel Xeon).", "Of these, the runs added for the analysis of the shells (methods run: r²SCAN) used 61 vCPU-minutes.", "Of these, the runs added for the analysis of the band edges (methods run: r²SCAN) used 60 vCPU-minutes.", "A calculation may also rest on runs that weren't added for it."]}}